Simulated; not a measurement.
{"formula": "SrPTe3", "space_group": "P2_1/c", "property": "point defect", "of": {"defect": "Sr vacancy"}, "method": {"name": "r²SCAN+rVV10 supercell at one k-point, searched from several starting structures in PBEsol, corrected for its size, and set against HSE06's band edges", "program": "VASP 6.6.1, with our DFT code for the band edges and the permittivity, and pydefect 0.10.1 for the correction"}, "notes": ["Charges from +2 to −2 were calculated, in a supercell of 60 atoms whose images lie 11.2 Å apart. There, at one mean-value k-point, away from Γ, VASP relaxed 17 defect structures with PBEsol, and then, with r²SCAN+rVV10, the best at each charge that the defect held. A relaxation stops, often at its first step in the second functional, once it is predicted to gain under 4 meV more in the first or 8 meV in the second, and that gain is counted. One that runs out of steps may have up to 50 meV left. The size correction (after Kumagai and Oba) uses a static permittivity of 11.3 to 13.6 by axis.", "Two or more of the vacancy's holes can bond the anions around it in many ways, and the search began from few of those. In our tests on cations' vacancies a wider one lowered some states by over 1 eV, and changed the stable charges of 25 of 38, mostly by adding a positive one low in the gap. So at the charges that hold that many holes the energy may be too high, and a stable charge or a level may be missing or wrong.", "The remaining notes are on the crystal's structure and ground state.", "The gap in r²SCAN+rVV10 is typically 20 to 30% too narrow, by our tests."], "caution": "Some of these results are doubtful; see the notes after them.", "structure": {"cell": {"a": 7.653, "b": 8.181, "c": 12.729, "beta": 124.59}, "sites": [["Sr", "4e", 0.2223, 0.1022, 0.2546], ["P", "4e", 0.1124, 0.6027, 0.0591], ["Te", "4e", 0.1226, 0.1913, 0.9482], ["Te", "4e", 0.2696, 0.715, 0.9503], ["Te", "4e", 0.3774, 0.0102, 0.7705]], "relaxed_in": "r²SCAN+rVV10", "starting_structure": "a calculated one from the Alexandria database"}, "values": {"host_band_gap_eV": 1.85, "stable_charges": [0, -1, -2], "further_charges_may_be_stable": true, "transition_levels": [{"charges": "0/-1", "above_valence_band_eV": 0.66, "below_conduction_band_eV": 1.19}, {"charges": "-1/-2", "above_valence_band_eV": 0.69, "below_conduction_band_eV": 1.16}], "formation_energy_with_fermi_level_at_valence_band_top_eV": {"+2": 1.98, "0": 1.75, "-1": 2.41, "-2": 3.1}, "formation_energy_with_fermi_level_in_mid_gap_eV": 1.25, "growth_for_these_energies": {"favours_the_defect": "most", "chemical_potentials_from_elements_at_0_K_eV": {"Sr": -4.08}, "in_equilibrium_with": ["the phases into which the crystal would decompose, in its place", "elemental Te", "solid SrTe from the Materials Project"]}, "unpaired_electrons": {"0": 0, "-1": 1, "-2": 0}, "capture_of_a_carrier": {"charge_before": -1, "captures": "electron", "zero_phonon_line_eV": 1.16, "relaxation_energy_eV": 0.51, "mean_phonon_energy_meV": 17, "huang_rhys_factor": 30.9, "classical_barrier_to_nonradiative_capture_eV": 0.21, "emission_peak_if_radiative_eV": 0.65, "emission_width_at_300_K_eV": 0.39}}, "ground_state": {"method": "r²SCAN+rVV10", "program": "our DFT code", "energy_above_hull_meV_per_atom": 32, "magnetic_order": "none"}, "notes_on_the_results": {"notes": ["Aligned by the mean electrostatic potential, HSE06's valence-band top lies 0.26 eV below r²SCAN+rVV10's, and its conduction-band bottom 0.17 eV above r²SCAN+rVV10's, whose gap is 1.42 eV with the supercell's settings. These values leave out spin–orbit coupling, which narrows the ground state's gap by 0.06 eV. Unless it is said below, a deep level stays put while those edges move, so its depth changes by that edge's shift.", "No positive state was found to be stable in the gap (though the crossing (+2/0) lies only 0.11 eV inside the valence band).", "At a charge of 0, one Te atom nearby moves 1.1 Å towards the site, and then has 1 P at 2.65 Å and 1 Te at 2.89 Å. At a charge of −1, with one unpaired electron and 71% of the atoms' spin on two Te, its 8 nearest Te (at first 3.35 to 3.67 Å away) move by up to 0.1 Å outwards and 0.6 Å inwards. At a charge of −2, its 8 nearest Te (at first 3.35 to 3.67 Å away) move by up to 0.1 Å outwards and 0.2 Å inwards.", "These energies put the crystal 32 meV per atom above its competing phases of other formulas, so it is taken as level with them, which narrows the chemical potentials' range or fixes them.", "At a charge of −1 the defect can capture an electron from the conduction-band bottom, which frees 1.16 eV. The atoms then move, by 9.6 amu^½ Å in mass-weighted distance, and give 0.51 eV to phonons, so the emission peaks at 0.65 eV. Of that relaxation, 0.05 eV is the correction for the cell's size, mostly for the ions' polarisation beyond it. The motion and its forces are only those within the cell. By the forces that set off that motion, the phonons' mean energy is 17 meV, and so the Huang–Rhys factor is 31. That makes the band 0.22 eV wide at half its height in the cold, and 0.39 eV at 300 K. The two states' parabolas cross 0.21 eV up, which is the classical barrier to capture without light. Any error in HSE06's gap passes into these energies. Stiff modes rule the phonons' mean energy, so the Huang–Rhys factor is a lower bound. In our tests in GaN, this method's emission peaks were 0.15 to 0.9 eV too low.", "These further numbers aren't settled. A state at a charge of +1 isn't counted, since a carrier is too loosely held for this method to be trusted on its energy. If it is counted, then by r²SCAN+rVV10's own states, at +2, +1, 0, −1 and −2, (+1/0) lies 0.02 eV above the valence-band top. A carrier in a wide orbital is counted from its band edge there, and moves with it from r²SCAN to HSE06. The energy of so spread a hole depends on the cell. At its one k-point, the perfect crystal's highest filled level lies 0.04 eV below the valence-band top.", "With the Fermi level less than 0.30 eV below the conduction-band bottom its energy is below zero, so it would form until it had pushed the Fermi level back.", "At a charge of +2, where it isn't stable, the last carriers may be the band's own, which only so small a cell holds near the defect. The charge −1 is stable by only 0.02 eV, which is within this method's error, so it may not be stable at all. Only the nearest neighbours are listed, so longer bonds may be left out."], "on_the_method": {"known_error": "This sort of defect wasn't checked systematically, but donors' levels deeper than 0.1 eV were 0.4 eV from measured ones on average, and anion vacancies' 0.6 eV; formation energies were 0.5 eV off for Schottky and Frenkel pairs, nearly all in halides, and a like calculation of neutral oxygen vacancies was 0.8 eV off."}}, "run_times": {"this_property": ["Our DFT code, r²SCAN single point (20 atoms, 18 k-points): 14 s on 4 vCPUs (Intel Xeon).", "Our DFT code, r²SCAN single point (20 atoms, 60 k-points): 16 s on 16 vCPUs (AMD EPYC).", "Our DFT code, r²SCAN single point with band energies, 4 runs (20 atoms): from 18 s (36 k-points, bands at 4 k-points) to 29 s (18 k-points, bands at 70 k-points) on 16 vCPUs, summing to 96 s.", "Our DFT code, r²SCAN single point with band energies (20 atoms, 18 k-points, bands at 8 k-points): 21 s on 4 vCPUs (Intel Xeon).", "Our DFT code, HSE06 single point with band energies (20 atoms, 24 k-points, bands at 6 k-points): 9.5 min on 32 vCPUs (Intel Xeon).", "Our DFT code, r²SCAN DFPT Γ-point phonons, permittivity and Born charges with their ground state (20 atoms, 24 k-points, further k-points of its own for the field's response): 1.8 min on 16 vCPUs (AMD EPYC).", "pydefect, finite-size charge corrections, 19 runs: 2 to 3 s each on 4 vCPUs (AMD EPYC), summing to 52 s.", "Its runs, timed or not, include those on the perfect crystal, and any on an element, but not those behind its hull of competing phases."]}}